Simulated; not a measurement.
{"series": "Core levels after adsorption of the fluorocarbons on bare amorphous InGaZnO₄", "what_changes": "the carbon frame", "about": "These values are gathered from the members' own records, and the series may have further members that aren't given here. A pair of members is compared in the methods that have both. The methods disagree on it if two put it in opposite orders, each by more than any stated margin, and it's otherwise too close to tell if one is within that margin. Signs are counted likewise. A percentage is null where the mean size is within the margin. Agreement between methods doesn't show that they're right.", "quantities": [{"quantity": "C 1s binding energy from the clean face's vacuum level, in eV", "methods_and_checks": ["Plane-wave PAW DFT in VASP 6.6.1, as the difference of total energies with and without a core hole, corrected on a surface for the hole's periodic images. Each functional takes the same structure, which r²SCAN+rVV10 in our DFT code relaxed, mostly from a learned potential's proposal. Each element's binding energies are tied to one measured line, so the functionals' agreement on their size shows little, and it's their changes between members that test them. The runs have a frozen core, and on our test molecules r²SCAN's 2p shifts of Al, Si, P and S were on average 6 to 7% larger than all-electron PySCF's, by up to 0.6 eV, and some metals' were off by as large a share or more. A small shift whose initial- and final-state parts nearly cancel can be off by a larger one. A member with unlike atoms of an element gives the sort that its note names. Unless the quantity names an element, that atom can be of another element from one member to the next, as the one that binds comes first. Outside metals each face has its own zero, its vacuum level, so a change of binding energy between faces includes that of their potentials, and spectra wouldn't show it as it stands. Members can differ in their site and coverage, and their own records have the known errors."], "members": [{"member": "C4F6", "note": "1s of C in C4F6, bonded to F and 2 C, and to Zn of the surface; its sort is unchecked against measurements", "r²SCAN": 292.03, "HSE06": 292.23, "PBEsol": 292.06}, {"member": "C4F8", "note": "1s of C in C4F8 (which has no bond to the surface), bonded to 2 F and 2 C; its sort is unchecked against measurements", "r²SCAN": 296.39, "HSE06": 296.68, "PBEsol": 296.16}], "agreement": {"margin": 0.1, "all methods": {"on_each_member's_sign": {"agree": 2, "disagree": 0}, "on_each_pair's_order": {"agree": 1, "disagree": 0}}, "HSE06 against r²SCAN": {"on_each_member's_sign": {"agree": 2, "disagree": 0}, "on_each_pair's_order": {"agree": 1, "disagree": 0}, "mean_difference": 0.245, "mean_absolute_difference_as_percent_of_the_mean_size": 0.1, "mean_absolute_difference_in_changes_between_members_as_percent_of_their_mean_size": 2.1}, "PBEsol against r²SCAN": {"on_each_member's_sign": {"agree": 2, "disagree": 0}, "on_each_pair's_order": {"agree": 1, "disagree": 0}, "mean_difference": -0.1, "mean_absolute_difference_as_percent_of_the_mean_size": 0.0, "mean_absolute_difference_in_changes_between_members_as_percent_of_their_mean_size": 6.0}}}, {"quantity": "shift of the named atom's line from the free molecule's, in eV", "methods_and_checks": ["Plane-wave PAW DFT in VASP 6.6.1, as the difference of total energies with and without a core hole, corrected on a surface for the hole's periodic images. Each functional takes the same structure, which r²SCAN+rVV10 in our DFT code relaxed, mostly from a learned potential's proposal. Each element's binding energies are tied to one measured line, so the functionals' agreement on their size shows little, and it's their changes between members that test them. The runs have a frozen core, and on our test molecules r²SCAN's 2p shifts of Al, Si, P and S were on average 6 to 7% larger than all-electron PySCF's, by up to 0.6 eV, and some metals' were off by as large a share or more. A small shift whose initial- and final-state parts nearly cancel can be off by a larger one. A member with unlike atoms of an element gives the sort that its note names. Unless the quantity names an element, that atom can be of another element from one member to the next, as the one that binds comes first. Outside metals each face has its own zero, its vacuum level, so a change of binding energy between faces includes that of their potentials, and spectra wouldn't show it as it stands. Members can differ in their site and coverage, and their own records have the known errors."], "members": [{"member": "C4F6", "note": "1s of C in C4F6, bonded to F and 2 C, and to Zn of the surface; counted from free C4F6's C bonded to 2 C and F; its sort is unchecked against measurements", "r²SCAN": -2.14, "HSE06": -2.1, "PBEsol": -2.03}, {"member": "C4F8", "note": "1s of F in C4F8 (which has no bond to the surface), bonded to C; counted from free C4F8's F bonded to C; its sort is unchecked against measurements", "r²SCAN": -0.75, "HSE06": -0.72, "PBEsol": -0.85}], "agreement": {"margin": 0.1, "all methods": {"on_each_member's_sign": {"agree": 2, "disagree": 0}, "on_each_pair's_order": {"agree": 1, "disagree": 0}}, "HSE06 against r²SCAN": {"on_each_member's_sign": {"agree": 2, "disagree": 0}, "on_each_pair's_order": {"agree": 1, "disagree": 0}, "mean_difference": 0.035, "mean_absolute_difference_as_percent_of_the_mean_size": 2.4, "mean_absolute_difference_in_changes_between_members_as_percent_of_their_mean_size": 0.7}, "PBEsol against r²SCAN": {"on_each_member's_sign": {"agree": 2, "disagree": 0}, "on_each_pair's_order": {"agree": 1, "disagree": 0}, "mean_difference": 0.005, "mean_absolute_difference_as_percent_of_the_mean_size": 7.3, "mean_absolute_difference_in_changes_between_members_as_percent_of_their_mean_size": 15.1}}}, {"quantity": "F 1s binding energy from the clean face's vacuum level, in eV", "methods_and_checks": ["Plane-wave PAW DFT in VASP 6.6.1, as the difference of total energies with and without a core hole, corrected on a surface for the hole's periodic images. Each functional takes the same structure, which r²SCAN+rVV10 in our DFT code relaxed, mostly from a learned potential's proposal. Each element's binding energies are tied to one measured line, so the functionals' agreement on their size shows little, and it's their changes between members that test them. The runs have a frozen core, and on our test molecules r²SCAN's 2p shifts of Al, Si, P and S were on average 6 to 7% larger than all-electron PySCF's, by up to 0.6 eV, and some metals' were off by as large a share or more. A small shift whose initial- and final-state parts nearly cancel can be off by a larger one. A member with unlike atoms of an element gives the sort that its note names. Unless the quantity names an element, that atom can be of another element from one member to the next, as the one that binds comes first. Outside metals each face has its own zero, its vacuum level, so a change of binding energy between faces includes that of their potentials, and spectra wouldn't show it as it stands. Members can differ in their site and coverage, and their own records have the known errors."], "members": [{"member": "C4F6", "note": "1s of F in C4F6, bonded to C; the mean of 1 at 691.46 and 5 at 692.49 in r²SCAN; its sort is unchecked against measurements", "r²SCAN": 692.32, "HSE06": 692.34, "PBEsol": 692.28}, {"member": "C4F8", "note": "1s of F in C4F8 (which has no bond to the surface), bonded to C; its sort is unchecked against measurements", "r²SCAN": 693.97, "HSE06": 694.04, "PBEsol": 693.84}], "agreement": {"margin": 0.1, "all methods": {"on_each_member's_sign": {"agree": 2, "disagree": 0}, "on_each_pair's_order": {"agree": 1, "disagree": 0}}, "HSE06 against r²SCAN": {"on_each_member's_sign": {"agree": 2, "disagree": 0}, "on_each_pair's_order": {"agree": 1, "disagree": 0}, "mean_difference": 0.045, "mean_absolute_difference_as_percent_of_the_mean_size": 0.0, "mean_absolute_difference_in_changes_between_members_as_percent_of_their_mean_size": 3.0}, "PBEsol against r²SCAN": {"on_each_member's_sign": {"agree": 2, "disagree": 0}, "on_each_pair's_order": {"agree": 1, "disagree": 0}, "mean_difference": -0.085, "mean_absolute_difference_as_percent_of_the_mean_size": 0.0, "mean_absolute_difference_in_changes_between_members_as_percent_of_their_mean_size": 5.5}}}]}